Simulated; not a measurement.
{"formula": "La2Mg4RuPt", "space_group": "Amm2", "property": "electric field gradients and quadrupole couplings", "method": {"name": "r²SCAN", "program": "dft", "known_error": "These runs use's own PAW data, which differ from the ground state's."}, "notes": ["The gradients are for atoms at rest. Vzz is the tensor's principal value of largest size. A coupling is the size of eQVzz/h, for the isotope's tabulated quadrupole moment Q (Stone, IAEA, INDC(NDS)-0833, 2021). A site's number counts its element's sites in the structure's order.", "Spin–orbit coupling is left out, which can move the gradients at and beside Pt. In our tests it moved some heavy elements' by next to nothing, and Bi's in Bi₂Se₃ by over half.", "We haven't compared a gradient at Pt with measurement, so the known error doesn't cover it."], "caution": "Some of these results are doubtful; see the notes after them.", "structure": {"cell": {"a": 8.119, "b": 4.46, "c": 10.342}, "sites": [["La", "2a", 0, 0, 0], ["La", "2b", 0.5, 0, 0.1029], ["Mg", "4c", 0.1953, 0, 0.7019], ["Mg", "4c", 0.3015, 0, 0.383], ["Ru", "2a", 0, 0, 0.2312], ["Pt", "2b", 0.5, 0, 0.8222]], "relaxed_in": "r²SCAN", "starting_structure": "a calculated one from the Open Quantum Materials Database"}, "values": {"sites": {"La1": {"Vzz_1e21_V_per_m2": 13.3, "asymmetry": 0.7, "isotope": "139La", "quadrupole_coupling_size_MHz": 66.2, "highest_NQR_line_MHz": 13.5}, "La2": {"Vzz_1e21_V_per_m2": 6.21, "asymmetry": 0.44, "isotope": "139La", "quadrupole_coupling_size_MHz": 30.9, "highest_NQR_line_MHz": 6.49}, "Mg1": {"Vzz_1e21_V_per_m2": 1.15, "asymmetry": 0.08, "isotope": "25Mg", "quadrupole_coupling_size_MHz": 5.51, "highest_NQR_line_MHz": 1.65}, "Mg2": {"Vzz_1e21_V_per_m2": -0.76, "asymmetry": 0.39, "isotope": "25Mg", "quadrupole_coupling_size_MHz": 3.64, "highest_NQR_line_MHz": 1.06}, "Ru": {"Vzz_1e21_V_per_m2": 12.9, "asymmetry": 0.53, "isotope": "101Ru", "quadrupole_coupling_size_MHz": 144, "highest_NQR_line_MHz": 41.2}, "Pt": {"Vzz_1e21_V_per_m2": 29.6, "asymmetry": 0.29, "Vzz_axis": "along c (towards a neighbouring La)"}}}, "ground_state": {"method": "r²SCAN", "program": "dft", "energy_above_hull_meV_per_atom": 18, "magnetic_order": "none"}, "notes_on_the_results": {"notes": ["By Löwdin's projections in the DFT code, Pt's d orbitals hold 9.28 electrons, and dxy + dx²−y² − (dxz + dyz)/2 − dz² is +0.09, with z along the axis of Vzz. These counts move charge from anions to cations, so they compare only between sites with like neighbours, and to about 0.03 electron. A positive imbalance makes Vzz more positive, but uneven p orbitals, which aren't counted, often outweigh it.", "The gradient at Pt is what is left of large parts that cancel.", "At La1, La2, Mg1, Mg2 and Ru, a coarser mesh of k-points may change the gradient by up to a quarter, or by 0.04 × 10²¹ V/m² where it is small.", "The remaining notes are on the crystal's structure and ground state.", "The crystal's relaxation moved far from the starting structure."]}, "run_times": {"this_property": ["r²SCAN single point with electric field gradients (8 atoms, 2,160 k-points): 5.0 min on 4 vCPUs (Intel Xeon).", "r²SCAN single point with electric field gradients on a coarser k-mesh as a check (8 atoms, 1,024 k-points): 76 s on 4 vCPUs (Intel Xeon).", "r²SCAN single point (8 atoms, 480 k-points): 42 s on 4 vCPUs (AMD EPYC).", "Together these used 28 vCPU-minutes."]}}